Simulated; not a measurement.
{"formula": "TaAlGe", "space_group": "Fdd2", "property": "electric field gradients and quadrupole couplings", "method": {"name": "r²SCAN", "program": "dft", "known_error": "In our tests on 74 crystals, 83 quadrupole couplings of various elements lay typically 10% from the measured ones, and within 25% four times in five, though small ones can be far off."}, "notes": ["The gradients are for atoms at rest. Vzz is the tensor's principal value of largest size. A coupling is the size of eQVzz/h, for the isotope's tabulated quadrupole moment Q (Stone, IAEA, INDC(NDS)-0833, 2021).", "Spin–orbit coupling is left out, which can move the gradients at and beside Ta. In our tests it moved some heavy elements' by next to nothing, and Bi's in Bi₂Se₃ by over half."], "caution": "Some of these results are doubtful; see the notes after them.", "values": {"sites": {"Ta": {"Vzz_1e21_V_per_m2": -5.44, "asymmetry": 0.38, "isotope": "181Ta", "quadrupole_coupling_size_MHz": 417, "highest_NQR_line_MHz": 88.0}, "Al": {"Vzz_1e21_V_per_m2": -2.72, "asymmetry": 0.23, "Vzz_axis": "at 73° to its shortest bond (to Ge)", "isotope": "27Al", "quadrupole_coupling_size_MHz": 9.63, "highest_NQR_line_MHz": 2.86}, "Ge": {"Vzz_1e21_V_per_m2": -9.16, "asymmetry": 0.2, "isotope": "73Ge", "quadrupole_coupling_size_MHz": 43.4, "highest_NQR_line_MHz": 7.21}}}, "structure": {"cell": {"a": 5.055, "b": 8.927, "c": 8.53}, "sites": [["Ta", "8a", 0, 0, 0], ["Al", "8a", 0, 0, 0.3386], ["Ge", "8a", 0, 0, 0.6671]], "relaxed_in": "r²SCAN", "starting_structure": "a calculated one from the Open Quantum Materials Database"}, "ground_state": {"method": "r²SCAN", "program": "dft", "energy_above_hull_meV_per_atom": 17, "magnetic_order": "none"}, "notes_on_the_results": {"notes": ["By Löwdin's projections, Al's p orbital along the axis of Vzz holds 0.83 electrons, and the two across it 0.67 each on average. These counts move charge from anions to cations, so they compare only between sites with like neighbours, and to about 0.03 electron. In our tests an imbalance of under 0.2 electron followed the gradient poorly.", "At Ta and Ge, a coarser mesh of k-points may change the gradient by up to a quarter, or by 0.04 × 10²¹ V/m² where it is small."]}, "run_times": {"this_property": ["r²SCAN single point with electric field gradients, 2 runs (6 atoms): 11 s (13×13×13 k-mesh) and 20 s (4,032 k-points) on 16 vCPUs.", "r²SCAN single point (6 atoms, 10×10×10 k-mesh): 23 s on 4 vCPUs (AMD EPYC).", "Together these used 9.8 vCPU-minutes."]}}